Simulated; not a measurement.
{"formula": "C7H5AlCl2O2", "space_group": "P-1", "property": "effective masses", "method": {"name": "r²SCAN+rVV10 without spin–orbit coupling or phonons, as the bare bands' conductivity masses, averaged over each edge's carriers at 300 K", "program": "The DFT code and BoltzTraP2 26.3.1"}, "notes": ["A carrier's mass is the harmonic mean over directions.", "The distance to the next band is the least at one k-point, among the states within 0.1 eV of the edge.", "Values are capped at 50 mₑ. A heavier mass is only rough, and the interpolation's noise can make it far too light.", "Coordinates of k are in the reciprocal axes of the conventional cell.", "The remaining notes are on the crystal's structure and ground state.", "In a crystal of molecules, the gap in r²SCAN+rVV10 was typically 35 to 45% narrower than by G₀W₀ in our tests."], "values": {"electron_mass_mₑ": 6.8, "electron_masses_by_direction_mₑ": {"at 11° from the normal to the ab plane": 3.4, "at 7° from b": 9.0, "at 10° from a": 26}, "electron_density_of_states_mass_mₑ": 9.2, "effective_density_of_conduction_states_at_300_K_per_cm3": 7e+20, "conduction_bottom_at": "zone-boundary point k = (0, 0.5, 0)", "distance_to_the_next_conduction_band_eV": 0.07, "hole_mass_mₑ": 13, "hole_masses_by_direction_mₑ": {"along a": 5.8, "at 5° from b": 16, "normal to the ab plane": "over 50"}, "hole_density_of_states_mass_mₑ": 14, "effective_density_of_valence_states_at_300_K_per_cm3": 1.3e+21, "valence_top_at": "near k = (0.23, −0.01, 0.12)", "distance_to_the_next_valence_band_eV": 0.09}, "structure": {"cell": {"a": 7.18, "b": 8.484, "c": 8.622, "alpha": 111.07, "beta": 111.26, "gamma": 96.46}, "sites": [["Al", "2i", 0.048, 0.2712, 0.1293], ["H", "2i", 0.2303, 0.7475, 0.37], ["H", "2i", 0.2057, 0.2843, 0.5374], ["H", "2i", 0.4043, 0.8024, 0.6973], ["H", "2i", 0.3843, 0.3399, 0.8651], ["H", "2i", 0.4831, 0.1019, 0.9449], ["C", "2i", 0.1036, 0.9796, 0.2413], ["C", "2i", 0.2079, 0.0126, 0.4341], ["C", "2i", 0.264, 0.8763, 0.4788], ["C", "2i", 0.2507, 0.18, 0.5732], ["C", "2i", 0.3621, 0.908, 0.6624], ["C", "2i", 0.3501, 0.2109, 0.7564], ["C", "2i", 0.4052, 0.0751, 0.8006], ["O", "2i", 0.0703, 0.8278, 0.1168], ["O", "2i", 0.0447, 0.1006, 0.1992], ["Cl", "2i", 0.1406, 0.5781, 0.7863], ["Cl", "2i", 0.3583, 0.4147, 0.2276]], "relaxed_in": "r²SCAN+rVV10", "starting_structure": "a measured one from the Crystallography Open Database"}, "ground_state": {"method": "r²SCAN+rVV10", "program": "dft", "energy_above_hull_meV_per_atom": 166, "magnetic_order": "none"}, "notes_on_the_results": {"notes": ["Holes, whose edge lies at a point near k = (0.23, −0.01, 0.12): 5.76 mₑ along a, 15.6 at 5° from b and 550 normal to the ab plane, with a harmonic mean of 12.5. Their density-of-states mass, with all bands and valleys, is 13.8 mₑ. At the edge's own wavevector, the next band lies 0.33 eV lower. Among the states within 0.1 eV of the edge, that vertical distance falls to about 0.09 eV."], "on_the_method": {"known_error": "We have no test on crystals of molecules or on bands as narrow as its electrons' and holes', whose masses depend strongly on the functional, and whose real carriers often hop as small polarons."}}, "run_times": {"this_property": ["r²SCAN+rVV10 single point with band energies, 6 runs (34 atoms, 36 k-points): from 7 s (bands at 2 k-points) to 27 s (bands at 320 k-points) on 16 vCPUs (AMD EPYC), summing to 1.9 min.", "BoltzTraP2, band interpolation and Boltzmann transport (34 atoms, 5 bands, 436 irreducible k-points): 5 s on 4 vCPUs (Intel Xeon).", "Together these used 31 vCPU-minutes."]}}